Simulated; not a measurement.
{"formula": "Sr2CdBr6", "space_group": "P-3", "property": "electric field gradients and quadrupole couplings", "method": {"name": "r²SCAN+rVV10", "program": "dft", "known_error": "In our tests on 74 crystals, 83 quadrupole couplings of various elements lay typically 10% from the measured ones, and within 25% four times in five, though small ones can be far off."}, "notes": ["The gradients are for atoms at rest. Vzz is the tensor's principal value of largest size. A coupling is the size of eQVzz/h, for the isotope's tabulated quadrupole moment Q (Stone, IAEA, INDC(NDS)-0833, 2021).", "The remaining notes are on the crystal's structure and ground state.", "The gap of a halide in r²SCAN+rVV10 is typically 25 to 35% too narrow, by our tests."], "caution": "The crystal's structure or ground state is in some doubt; see the notes after the results.", "structure": {"cell": {"a": 7.63, "c": 5.111}, "sites": [["Sr", "2d", "1/3", "2/3", 0.24], ["Cd", "1a", 0, 0, 0], ["Br", "6g", 0.0877, 0.3656, 0.7513]], "relaxed_in": "r²SCAN+rVV10", "starting_structure": "a calculated one, made by putting other elements into a structure from the Materials Project or the Crystallography Open Database and relaxing it with the learned potential PET-OMat"}, "values": {"sites": {"Sr": {"Vzz_1e21_V_per_m2": 1.52, "asymmetry": 0.0, "isotope": "87Sr", "quadrupole_coupling_size_MHz": 11.2, "highest_NQR_line_MHz": 1.87}, "Cd": {"Vzz_1e21_V_per_m2": 5.07, "asymmetry": 0.0}, "Br": {"Vzz_1e21_V_per_m2": 13.9, "asymmetry": 0.14, "Vzz_axis": "towards a neighbouring Cd", "isotope": "79Br", "quadrupole_coupling_size_MHz": 104, "highest_NQR_line_MHz": 52.2}}}, "ground_state": {"method": "r²SCAN+rVV10", "program": "dft", "energy_above_hull_meV_per_atom": 38, "magnetic_order": "none"}, "notes_on_the_results": {"notes": ["Among the atoms of Br, Vzz lies along 3 different directions.", "By Löwdin's projections, Br's p orbital along the axis of Vzz holds 1.80 electrons, and the two across it 1.85 each on average. These counts move charge from anions to cations, so they compare only between sites with like neighbours, and to about 0.03 electron. In our tests an imbalance of under 0.2 electron followed the gradient poorly.", "The remaining notes are on the crystal's structure and ground state.", "The crystal's relaxation moved far from the starting structure.", "The crystal's strongest bonds, judged by their lengths, formed layers before its relaxation, and now form a three-dimensional network."]}, "run_times": {"this_property": ["r²SCAN+rVV10 single point with electric field gradients (9 atoms, 162 k-points): 25 s on 4 vCPUs (Intel Xeon).", "r²SCAN+rVV10 single point (9 atoms, 162 k-points): 31 s on 4 vCPUs (Intel Xeon).", "Together these used 3.7 vCPU-minutes."]}}